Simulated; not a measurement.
{"formula": "Sr3SnBr8", "space_group": "C222", "property": "electric field gradients and quadrupole couplings", "method": {"name": "r²SCAN+rVV10", "program": "dft", "known_error": "In our tests on 74 crystals, 83 quadrupole couplings of various elements lay typically 10% from the measured ones, and within 25% four times in five, though small ones can be far off."}, "notes": ["The gradients are for atoms at rest. Vzz is the tensor's principal value of largest size. A coupling is the size of eQVzz/h, for the isotope's tabulated quadrupole moment Q (Stone, IAEA, INDC(NDS)-0833, 2021). A site's number counts its element's sites in the structure's order.", "Spin–orbit coupling is left out, which can move the gradients at and beside Sn. In our tests it moved some heavy elements' by next to nothing, and Bi's in Bi₂Se₃ by over half.", "The remaining notes are on the crystal's structure and ground state.", "The gap of a halide in r²SCAN+rVV10 is typically 25 to 35% too narrow, by our tests.", "With spin–orbit coupling a gap in r²SCAN+rVV10 is usually too narrow, so it needn't be nearer the real one than the gap without."], "values": {"sites": {"Sr1": {"Vzz_1e21_V_per_m2": 1.4, "asymmetry": 0.18, "isotope": "87Sr", "quadrupole_coupling_size_MHz": 10.3, "highest_NQR_line_MHz": 1.72}, "Sr2": {"Vzz_1e21_V_per_m2": 1.65, "asymmetry": 0.48, "isotope": "87Sr", "quadrupole_coupling_size_MHz": 12.2, "highest_NQR_line_MHz": 1.99}, "Sn": {"Vzz_1e21_V_per_m2": 1.06, "asymmetry": 0.23}, "Br1": {"Vzz_1e21_V_per_m2": -8.78, "asymmetry": 0.75, "Vzz_axis": "at 88° to its shortest bond (to Sr)", "isotope": "79Br", "quadrupole_coupling_size_MHz": 65.5, "highest_NQR_line_MHz": 35.7}, "Br2": {"Vzz_1e21_V_per_m2": -12.7, "asymmetry": 0.49, "Vzz_axis": "at 90° to its shortest bond (to Sn)", "isotope": "79Br", "quadrupole_coupling_size_MHz": 94.7, "highest_NQR_line_MHz": 49.2}, "Br3": {"Vzz_1e21_V_per_m2": 8.49, "asymmetry": 0.07, "Vzz_axis": "towards a neighbouring Sn", "isotope": "79Br", "quadrupole_coupling_size_MHz": 63.4, "highest_NQR_line_MHz": 31.7}}}, "structure": {"cell": {"a": 8.271, "b": 12.921, "c": 8.783}, "sites": [["Sr", "2a", 0, 0, 0], ["Sr", "4k", 0.25, 0.25, 0.7484], ["Sn", "2d", 0, 0, 0.5], ["Br", "4g", 0, 0.2345, 0], ["Br", "4h", 0, 0.2307, 0.5], ["Br", "8l", 0.2495, 0.0142, 0.7461]], "relaxed_in": "r²SCAN+rVV10", "starting_structure": "a calculated one from the Alexandria database"}, "ground_state": {"method": "r²SCAN+rVV10", "program": "dft", "energy_above_hull_meV_per_atom": 80, "magnetic_order": "none"}, "notes_on_the_results": {"notes": ["By Löwdin's projections, Br1's p orbital along the axis of Vzz holds 1.86 electrons, and the two across it 1.80 each on average; Br2's p orbital along the axis of Vzz holds 1.89 electrons, and the two across it 1.76 each on average; Br3's p orbital along the axis of Vzz holds 1.73 electrons, and the two across it 1.84 each on average. These counts move charge from anions to cations, so they compare only between sites with like neighbours, and to about 0.03 electron. In our tests an imbalance of under 0.2 electron followed the gradient poorly."]}, "run_times": {"this_property": ["r²SCAN+rVV10 single point with electric field gradients (12 atoms, 96 k-points): 39 s on 4 vCPUs (Intel Xeon).", "r²SCAN+rVV10 single point (12 atoms, 96 k-points): 59 s on 4 vCPUs (Intel Xeon).", "Together these used 6.5 vCPU-minutes."]}}